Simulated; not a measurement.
{"formula": "Pt4GeSi", "space_group": "P4/mmm", "property": "orbital make-up of the electronic states", "method": {"name": "r²SCAN, with Löwdin's projections of the states", "program": "our DFT code", "known_error": "In our tests on 61 crystals, our DFT code and VASP agreed within 0.05 eV on a centre and 1 point on a share nine times in ten, but another choice of orbitals often changes a share by 10 to 60% of itself, and typically moves a centre by 0.1 eV, or by 0.3 for an early metal's d and 0.7 for a metal's p."}, "notes": ["Our DFT code projects the states on free atoms' orbitals, made orthogonal by Löwdin's method, and our own script averages over energy, so counts and shares are approximate.", "A shell's centre is the mean energy of the middle 80% of its filled states, over all its element's atoms, and its marks are the means around their 10% and 90% points. Its count includes its share of the bonds, so a formally empty shell has one too.", "Energies are from the Fermi level, and states are counted down to −12 eV, or −17 for Ge 4s, Ge 4p and Si 3p. A shell may have gaps between its marks, so its centre is a mean and needn't be a level. Weight in a distant band can pull a mark far out, and the centre too.", "Densities of states are of both spins, and are converged to about 5%, except beside narrow peaks and in dips. Those at the Fermi level are averaged over about 0.1 eV, so beside a steep edge they take in its tail.", "The rest of the states lies in shells that aren't named, such as most elements' outer s, or in no orbital, as between the atoms. Most metals' empty p shells aren't projected on, so their neighbours' counts and shares take in part of that weight.", "These states are calculated without spin–orbit coupling, which would split Pt 5d."], "values": {"filled_shells": {"Pt 5d": {"electrons_per_atom": 9.0, "centre_eV": -4.06, "lower_mark_eV": -6.6, "upper_mark_eV": -1.9}, "Ge 4s": {"electrons_per_atom": 1.4, "centre_eV": -10.16, "lower_mark_eV": -11.8, "upper_mark_eV": -2.8}, "Ge 4p": {"electrons_per_atom": 2.8, "centre_eV": -5.21, "lower_mark_eV": -7.5, "upper_mark_eV": -1.4}, "Si 3p": {"electrons_per_atom": 2.8, "centre_eV": -5.63, "lower_mark_eV": -7.6, "upper_mark_eV": -1.5}}, "states_at_the_fermi_level_per_eV_per_atom": 0.24, "mean_states_per_eV_per_atom_in_ranges_from_the_fermi_level": {"−1.5 to 0 eV": 0.33, "−0.3 to 0 eV": 0.25, "0 to 0.3 eV": 0.24, "0 to 1.5 eV": 0.38}, "shares_at_the_fermi_level_percent": {"Pt 5d": 47, "Ge 4p": 15, "Si 3p": 14, "Ge 4s": 3, "the rest": 21}, "states_at_the_fermi_level_per_eV_per_atom_of_its_element": {"Pt 5d": 0.17, "Ge 4s": 0.051, "Ge 4p": 0.22, "Si 3p": 0.21}}, "structure": {"cell": {"a": 3.953, "c": 6.161}, "sites": [["Pt", "4i", 0, 0.5, 0.2607], ["Ge", "1a", 0, 0, 0], ["Si", "1d", 0.5, 0.5, 0.5]], "relaxed_in": "r²SCAN", "starting_structure": "a calculated one from the Alexandria database"}, "ground_state": {"method": "r²SCAN", "program": "our DFT code", "energy_above_hull_meV_per_atom": 0, "magnetic_order": "none"}, "notes_on_the_results": {"notes": ["Within 1.5 eV of the Fermi level the density of states, per eV and atom and averaged over about 0.1 eV, is highest (0.67) at +0.95 eV. Within 1.5 eV of the Fermi level it is lowest (0.24) at −0.30 eV."]}, "run_times": {"this_property": ["Our DFT code, r²SCAN single point with density of states (6 atoms, 486 k-points, 3,179-point k-mesh for the density of states): 32 s on 4 vCPUs (AMD EPYC)."]}}